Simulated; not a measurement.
{"formula": "CoV5(PO4)6", "space_group": "P1", "property": "effective masses", "method": {"name": "r²SCAN+U without spin–orbit coupling or phonons, as the bare bands' conductivity masses, averaged over each edge's carriers at 300 K", "program": "The DFT code and BoltzTraP2 26.3.1"}, "notes": ["A carrier's mass is the harmonic mean over directions.", "The distance to the next band is the least at one k-point, among the states within 0.1 eV of the edge.", "A density-of-states mass is that of one band with both spins which would hold as many carriers.", "The moments are held in their order, which a real crystal may have lost at 300 K. Another order, even of nearly the same energy, can halve or double a heavy mass.", "Values are capped at 50 mₑ. A heavier mass is only rough, and the interpolation's noise can make it far too light.", "These masses can depend strongly on the U, and with the same U two codes differed by a quarter in one of our tests. Real carriers in such a crystal may hop as small polarons, which are left out.", "Coordinates of k are in the reciprocal axes of the conventional cell.", "The remaining notes are on the crystal's structure and ground state.", "In our tests on oxides, the gap in r²SCAN with a U missed measured ones by 0.5 eV on average, and was about as often too wide as too narrow.", "r²SCAN+U can choose the wrong magnetic order, or give one to a crystal that really has none.", "With a U, an order of the d orbitals can distort a crystal far more than it really does."], "caution": "Some of these results are doubtful; see the notes after them.", "values": {"electron_mass_mₑ": "over 50", "electron_masses_by_direction_mₑ": {"at 15° from b": 36, "at 17° from the normal to the ab plane": "over 50", "at 27° from the normal to the bc plane": "over 50"}, "electron_density_of_states_mass_mₑ": 12, "effective_density_of_conduction_states_at_300_K_per_cm3": 1e+21, "conduction_bottom_at": "zone-boundary point k = (0, 0, 0.5)", "distance_to_the_next_conduction_band_of_its_spin_eV": 0.51, "distance_to_the_conduction_bottom_of_the_other_spin_eV": 0.27, "hole_mass_mₑ": 23, "hole_masses_by_direction_mₑ": {"at 4° from b": 8.8, "at 26° from [1−11]": "over 50", "at 9° from the normal to the ab plane": "over 50"}, "hole_density_of_states_mass_mₑ": 8.5, "effective_density_of_valence_states_at_300_K_per_cm3": 6.2e+20, "valence_top_at": "zone-boundary point k = (0.5, 0, 0.5)", "distance_to_the_next_valence_band_of_its_spin_eV": 0.2, "distance_to_the_valence_top_of_the_other_spin_eV": 0.92}, "structure": {"cell": {"a": 8.336, "b": 8.357, "c": 8.422, "alpha": 61.25, "beta": 61.32, "gamma": 61.62}, "sites": [["Co", "1a", 0, 0, 0], ["V", "1a", 0.1456, 0.1394, 0.1413], ["V", "1a", 0.2898, 0.2799, 0.2832], ["V", "1a", 0.5006, 0.4972, 0.4974], ["V", "1a", 0.6451, 0.638, 0.6404], ["V", "1a", 0.7911, 0.7834, 0.7855], ["P", "1a", 0.1003, 0.3925, 0.6862], ["P", "1a", 0.1924, 0.8915, 0.5978], ["P", "1a", 0.3975, 0.6855, 0.0994], ["P", "1a", 0.5997, 0.1846, 0.891], ["P", "1a", 0.6911, 0.0972, 0.395], ["P", "1a", 0.8975, 0.5938, 0.1853], ["O", "1a", 0.0317, 0.8204, 0.6422], ["O", "1a", 0.054, 0.3902, 0.1965], ["O", "1a", 0.0969, 0.2406, 0.8847], ["O", "1a", 0.1377, 0.326, 0.5315], ["O", "1a", 0.1661, 0.9543, 0.7483], ["O", "1a", 0.2014, 0.0494, 0.3962], ["O", "1a", 0.2441, 0.8851, 0.0961], ["O", "1a", 0.2579, 0.4749, 0.6309], ["O", "1a", 0.3286, 0.5292, 0.1368], ["O", "1a", 0.3939, 0.7315, 0.5682], ["O", "1a", 0.3962, 0.1916, 0.048], ["O", "1a", 0.4782, 0.6307, 0.2551], ["O", "1a", 0.5379, 0.1341, 0.3234], ["O", "1a", 0.5557, 0.7049, 0.8988], ["O", "1a", 0.572, 0.3861, 0.7315], ["O", "1a", 0.6346, 0.2537, 0.4751], ["O", "1a", 0.6479, 0.0238, 0.8214], ["O", "1a", 0.7114, 0.8952, 0.5515], ["O", "1a", 0.7369, 0.5667, 0.3862], ["O", "1a", 0.7481, 0.1604, 0.9576], ["O", "1a", 0.8283, 0.6384, 0.0257], ["O", "1a", 0.8911, 0.0968, 0.2407], ["O", "1a", 0.8981, 0.5522, 0.7058], ["O", "1a", 0.9645, 0.7441, 0.1577]], "relaxed_in": "r²SCAN+U (U = 2.3 eV on Co and 1 eV on V)", "starting_structure": "a calculated one from the Materials Project"}, "ground_state": {"method": "r²SCAN+U", "program": "dft", "energy_above_hull_meV_per_atom": 63, "magnetic_order": "ferrimagnetic"}, "notes_on_the_results": {"notes": ["The conduction band comes within 0.02 eV of its bottom at a point near k = (0.6, −0.01, 0.39) too.", "Electrons, whose edge lies at the zone-boundary point k = (0, 0, 0.5): 36.3 mₑ at 15° from b, 110 at 17° from the normal to the ab plane and 190 at 27° from the normal to the bc plane, with a harmonic mean of 71. Their band comes within 0.02 eV of that edge at a point near k = (0.6, −0.01, 0.39), where the gap counts as direct. Their density-of-states mass, that of one band with both spins which would hold as many carriers as all their valleys do, is 11.7 mₑ. At the edge's own wavevector, the next band of its spin lies 0.56 eV higher. Among the states within 0.1 eV of the edge, that vertical distance falls to about 0.51 eV. The other spin's edge lies about 0.27 eV higher.", "The valence band comes within 0.02 eV of its top at a point near k = (0.6, −0.01, 0.39) too.", "Holes, whose edge lies at the zone-boundary point k = (0.5, 0, 0.5): 8.81 mₑ at 4° from b, 74 at 26° from [1−11] and 320 at 9° from the normal to the ab plane, with a harmonic mean of 23.1. Their band comes within 0.02 eV of that edge at a point near k = (0.6, −0.01, 0.39), where the gap counts as direct. Their density-of-states mass, that of one band with both spins which would hold as many carriers as all their valleys do, is 8.48 mₑ. At the edge's own wavevector, the next band of its spin lies 0.25 eV lower. Among the states within 0.1 eV of the edge, that vertical distance falls to about 0.20 eV. The other spin's edge lies about 0.92 eV lower.", "HSE06 puts the conduction bottom at zone-boundary point k = (0.5, 0, 0.5), so the electrons' masses may differ from these.", "The gap of these bands, 0.23 eV, is well under HSE06's, 0.70, but HSE06 can overstate the gaps of such compounds, so either may be the nearer.", "The real crystal may be a metal, without these band edges.", "The remaining notes are on the crystal's structure and ground state.", "The crystal's structure is within 0.1 Å of space group R3.", "The crystal's relaxation began in space group R3 with 36 atoms in the primitive cell, and didn't keep that symmetry."], "on_the_method": {"known_error": "We have no test on magnets or on bands as narrow as its electrons' and holes', whose masses depend strongly on the functional and the U, and whose real carriers often hop as small polarons."}}, "run_times": {"this_property": ["r²SCAN+U single point with band energies, 5 runs (36 atoms, 192 k-points, spin-polarised): from 2.4 min (bands at 1 k-point) to 7.1 min (bands at 320 k-points) on 16 vCPUs, summing to 23 min.", "BoltzTraP2, band interpolation and Boltzmann transport (36 atoms, 8 bands, 158 irreducible k-points): 5 s on 4 vCPUs (AMD EPYC).", "Together these used 6.1 vCPU-hours."]}}